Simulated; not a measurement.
{"formula": "CsOH", "space_group": "Cmc2_1", "property": "formation and cohesive energy", "units": {"formation energy": "eV per atom", "cohesive energy": "eV per atom"}, "notes": ["These energies are for 0 K, without zero-point motion, and without spin–orbit coupling unless their method names it.", "The starting structure is a calculated one from the Materials Project, with 6 atoms in the primitive cell.", "At room temperature it is in Cmcm, with each H in one of two places at random. This is an ordered model of it.", "A method without structure_from relaxed the crystal itself. Its time sums all of its runs on this crystal, with any search of magnetic orders. A method with structure_from starts from that ground state, whose runs its time leaves out, and so does one with relaxed_again_from, which then relaxes the crystal by its own method. Runs on elements and free atoms, which many crystals share, are mostly left out too. Machines differ, so like runs' times can differ severalfold. K-points are counted before symmetry."], "calculated": {"learned potentials": [{"method": "MACE-MPA-0 (a learned potential that was trained on PBE), at its own relaxed structure and not DFT's", "program": "UPET 0.3.1; MACE 0.3.16; ASE 3.30", "values": {"formation energy": -1.244}, "vCPU_hours": 0.55, "longest_run": "The learned potentials MACE-MPA-0, PET-MAD, PET-OMat and PET-OMATPES, relaxation in each (24 atoms): 58 s on 4 vCPUs (AMD EPYC)", "time_is_shared_with": ["PET-MAD", "PET-OMATPES", "PET-OMat"]}, {"method": "PET-MAD (a learned potential that was trained on r²SCAN), at its own relaxed structure and not DFT's", "program": "UPET 0.3.1; MACE 0.3.16; ASE 3.30", "values": {"formation energy": -1.404}, "vCPU_hours": 0.55, "longest_run": "The learned potentials MACE-MPA-0, PET-MAD, PET-OMat and PET-OMATPES, relaxation in each (24 atoms): 58 s on 4 vCPUs (AMD EPYC)", "time_is_shared_with": ["PET-OMATPES", "PET-OMat", "MACE-MPA-0"]}, {"method": "PET-OMat (a learned potential that was trained on PBE), at its own relaxed structure and not DFT's", "program": "UPET 0.3.1; MACE 0.3.16; ASE 3.30", "values": {"formation energy": -1.277}, "vCPU_hours": 0.55, "longest_run": "The learned potentials MACE-MPA-0, PET-MAD, PET-OMat and PET-OMATPES, relaxation in each (24 atoms): 58 s on 4 vCPUs (AMD EPYC)", "time_is_shared_with": ["PET-MAD", "PET-OMATPES", "MACE-MPA-0"]}, {"method": "PET-OMATPES (a learned potential that was trained on r²SCAN), at its own relaxed structure and not DFT's", "program": "UPET 0.3.1; MACE 0.3.16; ASE 3.30", "values": {"formation energy": -1.4}, "vCPU_hours": 0.55, "longest_run": "The learned potentials MACE-MPA-0, PET-MAD, PET-OMat and PET-OMATPES, relaxation in each (24 atoms): 58 s on 4 vCPUs (AMD EPYC)", "time_is_shared_with": ["PET-MAD", "PET-OMat", "MACE-MPA-0"]}], "the local density approximation": [{"method": "LDA", "program": "our DFT code", "notes": ["Its PAW files were made for PBE, and in tests two programs' LDA formation energies typically differed by 0.01 eV per atom, and by 0.02 in oxides."], "values": {"formation energy": -1.562}, "vCPU_hours": 0.05, "longest_run": "Our DFT code, LDA relaxation (6 atoms, 100 k-points, 8 steps): 11 s on 4 vCPUs (Intel Xeon)"}], "GGAs": [{"method": "BLYP", "program": "our DFT code", "values": {"formation energy": -1.299}, "vCPU_hours": 0.12, "longest_run": "Our DFT code, BLYP relaxation (6 atoms, 96 k-points, 30 steps): 41 s on 4 vCPUs (Intel Xeon)"}, {"method": "PBE", "program": "VASP 6.6.1", "values": {"formation energy": -1.278}}, {"method": "PBE", "program": "our DFT code", "values": {"formation energy": -1.276}, "vCPU_hours": 0.026, "longest_run": "Our DFT code, PBE relaxation (6 atoms, 96 k-points, 9 steps): 6 s on 4 vCPUs (AMD EPYC)"}, {"method": "PBEsol", "program": "our DFT code", "values": {"formation energy": -1.359}, "vCPU_hours": 0.051, "longest_run": "Our DFT code, PBEsol relaxation (6 atoms, 96 k-points, 7 steps): 10 s on 4 vCPUs (Intel Xeon)"}, {"method": "PBEsol", "program": "VASP 6.6.1", "values": {"formation energy": -1.363}}, {"method": "revPBE", "program": "our DFT code", "values": {"formation energy": -1.186}, "vCPU_hours": 0.11, "longest_run": "Our DFT code, revPBE relaxation (6 atoms, 96 k-points, 21 steps): 29 s on 4 vCPUs (Intel Xeon)"}, {"method": "RPBE", "program": "our DFT code", "values": {"formation energy": -1.184}, "vCPU_hours": 0.084, "longest_run": "Our DFT code, RPBE relaxation (6 atoms, 96 k-points, 14 steps): 19 s on 4 vCPUs (Intel Xeon)"}], "GGAs with dispersion forces": [{"method": "BEEF-vdW", "program": "VASP 6.6.1", "values": {"formation energy": -1.307}, "notes_on_the_results": {"notes": ["Its relaxed structure has space group Cmcm, to within 0.1 Å."]}}, {"method": "optB86b-vdW", "program": "VASP 6.6.1", "values": {"formation energy": -1.412}}, {"method": "optB88-vdW", "program": "VASP 6.6.1", "values": {"formation energy": -1.447}}, {"method": "PBE+D3", "program": "our DFT code", "values": {"formation energy": -1.368}, "vCPU_hours": 0.041, "longest_run": "Our DFT code, PBE+D3 relaxation (6 atoms, 96 k-points, 6 steps): 9 s on 4 vCPUs (Intel Xeon)"}, {"method": "rev-vdW-DF2", "program": "VASP 6.6.1", "values": {"formation energy": -1.388}}, {"method": "revPBE+D3", "program": "our DFT code", "values": {"formation energy": -1.322}, "vCPU_hours": 0.047, "longest_run": "Our DFT code, revPBE+D3 relaxation (6 atoms, 96 k-points, 8 steps): 10 s on 4 vCPUs (Intel Xeon)"}, {"method": "rVV10", "program": "VASP 6.6.1", "values": {"formation energy": -1.432}}, {"method": "vdW-DF-cx", "program": "VASP 6.6.1", "values": {"formation energy": -1.378}}, {"method": "vdW-DF2", "program": "VASP 6.6.1", "values": {"formation energy": -1.43}}, {"method": "vdW-DF3-opt2", "program": "VASP 6.6.1", "values": {"formation energy": -1.418}}, {"method": "BEEF-vdW, with its ensemble's spread", "program": "VASP 6.6.1", "relaxed_again_from": "r²SCAN", "uncertainty_of_the_calculation": {"formation energy": 0.14}, "values": {"formation energy": -1.307}}], "meta-GGAs": [{"method": "LAK", "program": "VASP 6.6.1", "values": {"formation energy": -1.449}}, {"method": "MS2", "program": "VASP 6.6.1", "values": {"formation energy": -1.297}}, {"method": "revTPSS", "program": "VASP 6.6.1", "notes": ["In our tests this functional took one or more elements, which it isn't run on, to energies that seem too low by over 0.1 eV per atom. A compound could do the same."], "values": {"formation energy": -1.217}}, {"method": "r²SCAN", "program": "our DFT code", "values": {"formation energy": -1.405, "cohesive energy": 3.36}, "vCPU_hours": 0.049, "longest_run": "Our DFT code, r²SCAN single point (6 atoms, 420 k-points): 11 s on 4 vCPUs (Intel Xeon)"}, {"method": "r²SCAN", "program": "VASP 6.6.1", "values": {"formation energy": -1.406, "cohesive energy": 3.35}}, {"method": "r²SCAN", "program": "ABINIT 10.8.3", "notes": ["With this program's PAW files, the formation energies of some oxides, nitrides and fluorides lay 0.04 to 0.07 eV per atom from another program's in tests."], "values": {"formation energy": -1.39}}, {"method": "r²SCAN+D3", "program": "our DFT code", "values": {"formation energy": -1.451}, "vCPU_hours": 0.05, "longest_run": "Our DFT code, r²SCAN+D3 relaxation (6 atoms, 96 k-points, 7 steps): 10 s on 4 vCPUs (Intel Xeon)"}, {"method": "r²SCAN+D4", "program": "our DFT code", "values": {"formation energy": -1.432}, "vCPU_hours": 0.049, "longest_run": "Our DFT code, r²SCAN+D4 relaxation (6 atoms, 96 k-points, 5 steps): 10 s on 4 vCPUs (Intel Xeon)"}, {"method": "r²SCAN+rVV10", "program": "our DFT code", "values": {"formation energy": -1.466, "cohesive energy": 3.45}, "vCPU_hours": 0.044, "longest_run": "Our DFT code, r²SCAN+rVV10 relaxation (6 atoms, 96 k-points, 6 steps): 11 s on 4 vCPUs (Intel Xeon)"}, {"method": "SCAN", "program": "VASP 6.6.1", "values": {"formation energy": -1.426}}], "hybrid functionals": [{"method": "B3LYP", "program": "our DFT code", "values": {"formation energy": -1.352}, "vCPU_hours": 0.35, "longest_run": "Our DFT code, B3LYP relaxation (6 atoms, 36 k-points, 23 steps): 35 s on 16 vCPUs (AMD EPYC)"}, {"method": "HSE06", "program": "our DFT code", "values": {"formation energy": -1.294}, "vCPU_hours": 0.19, "longest_run": "Our DFT code, HSE06 relaxation (6 atoms, 36 k-points, 7 steps): 18 s on 16 vCPUs (Intel Xeon)"}, {"method": "HSE06", "program": "VASP 6.6.1", "values": {"formation energy": -1.298}}, {"method": "HSE06+D3", "program": "our DFT code", "values": {"formation energy": -1.427}, "vCPU_hours": 0.19, "longest_run": "Our DFT code, HSE06 single point with band energies (6 atoms, 75 k-points, bands at 5 k-points): 14 s on 16 vCPUs (Intel Xeon)"}, {"method": "HSEsol", "program": "our DFT code", "values": {"formation energy": -1.366}, "vCPU_hours": 0.34, "longest_run": "Our DFT code, HSEsol relaxation (6 atoms, 36 k-points, 6 steps): 37 s on 16 vCPUs (Intel Xeon)"}, {"method": "PBE0", "program": "our DFT code", "values": {"formation energy": -1.309}, "vCPU_hours": 0.19, "longest_run": "Our DFT code, PBE0 single point with band energies (6 atoms, 48 k-points, bands at 1 k-point): 16 s on 16 vCPUs (Intel Xeon)"}, {"method": "r²SCAN0", "program": "our DFT code", "values": {"formation energy": -1.399}, "vCPU_hours": 0.17, "longest_run": "Our DFT code, r²SCAN single point with band energies (6 atoms, 96 k-points, bands at 104 k-points): 13 s on 4 vCPUs (Intel Xeon)"}, {"method": "r²SCANh", "program": "our DFT code", "values": {"formation energy": -1.402}, "vCPU_hours": 0.18, "longest_run": "Our DFT code, r²SCANh relaxation (6 atoms, 36 k-points, 4 steps): 18 s on 16 vCPUs (Intel Xeon)"}], "the RPA": [{"method": "RPA", "program": "VASP 6.6.1", "structure_from": "r²SCAN", "uncertainty_of_the_calculation": {"formation energy": 0.03}, "notes": ["The RPA's orbitals, r²SCAN's and not PBEsol's, were chosen here partly because they matched measured energies and volumes slightly better, in tests that may have included this crystal."], "values": {"formation energy": -1.43}}], "quantum Monte Carlo and coupled clusters": [{"method": "AFQMC", "program": "Our DFT code; VASP 6.6.1", "structure_from": "r²SCAN", "uncertainty_of_the_calculation": {"cohesive energy": 0.06}, "notes": ["Our DFT code calculated the energy by auxiliary-field quantum Monte Carlo (AFQMC) for the structure that r²SCAN relaxed, in a supercell of 12 atoms at one k-point, with a basis made from PBEsol's orbitals. VASP carried it to the infinite crystal by the random-phase approximation (RPA) on Hartree–Fock orbitals."], "values": {"cohesive energy": 3.41}}, {"method": "diffusion Monte Carlo", "program": "QMCPACK 4.4.0; Quantum ESPRESSO 7.5", "structure_from": "r²SCAN", "uncertainty_of_the_calculation": {"cohesive energy": 0.07}, "values": {"cohesive energy": 3.37}}]}, "without_a_value": [{"methods": ["AM05 in VASP"], "why": "It ran, and gave no value of this that we count. Its report says: Elemental O couldn't be calculated in AM05, so there is no formation energy."}, {"methods": ["r²SCAN-L in VASP"], "why": "Our set-up doesn't run it."}, {"methods": ["OFR2 in VASP"], "why": "Our set-up doesn't run it."}], "notes_on_the_results": {"notes_on_several_methods": [{"methods": ["BLYP", "revPBE", "RPBE", "B3LYP"], "note": "Its relaxed structure has space group Cmcm."}]}}